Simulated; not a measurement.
{"formula": "Zr2Co3Sn2", "space_group": "R3m", "property": "magnetic ground state among collinear orders", "method": {"name": "r²SCAN", "program": "dft", "known_error": "On metals of V to Ni other than oxides and halides in our tests, it told rightly whether a magnet has a net moment or is an antiferromagnet in 82 of 96, made strong magnets' net moments 14% too large on average, and gave moments to 13 of 22 that have no magnetic order. Its competing phases and elements may have used any of our builds. Put on one zero, their energies agreed within 0.13 meV per atom in nine of ten, but about one magnetic run in fifty ended in another state."}, "notes": ["The moments are spins alone, and a site's is that within a sphere whose radius is about 0.4 of its atom's shortest bond.", "A label such as Co1 counts that element's sites, in the structure's order.", "The values with spin–orbit coupling rest on a further run, with no atom moved and the spins started along c. All the others leave it out.", "r²SCAN puts the magnetic metals Cr, Fe and Co too low in energy beside many of their compounds, so one that has been made can seem unstable, most of all where that element is among its competing phases.", "Plain r²SCAN's moments in the antiferromagnetic metals that we tested were about right where the measured ones are large, but 1 to 2 μB too high where those are about 2 μB or less. Plain r²SCAN also gives moments, small or large, to many metals that have no magnetic order."], "caution": "Some of these results are doubtful; see the notes after them.", "values": {"magnetic_order": "antiferromagnetic", "kind_of_order_is_decided_in_this_method": true, "net_moment_μB_per_formula_unit": 0.0, "site_moments_μB": {"Co1": [0.84, -0.84], "Co2": [0.88, -0.88], "Co3": [1.46, -1.46]}, "with_spin_orbit": {"sizes_of_spin_moments_μB": {"Co": {"from": 0.84, "to": 1.45}}}, "without_it_on_the_same_k_points": {"sizes_of_spin_moments_μB": {"Co": {"from": 0.84, "to": 1.46}}}, "list_of_orders": [{"order": "the ground state's order (spins opposed in 1/3 of the Co1–Co3 pairs at 3.04 Å, 1/3 of the Co2–Co3 pairs at 3.08 Å and 2/3 of the Co1–Co2 pairs at 4.45 Å)", "energy_meV_per_magnetic_atom": -3.2}, {"order": "spins opposed in none of the Co1–Co3 pairs at 3.04 Å, none of the Co2–Co3 pairs at 3.08 Å and all of the Co1–Co2 pairs at 4.45 Å", "energy_meV_per_magnetic_atom": -1.9}, {"order": "spins opposed in all of the Co1–Co3 pairs at 3.04 Å, none of the Co2–Co3 pairs at 3.08 Å and all of the Co1–Co2 pairs at 4.45 Å", "energy_meV_per_magnetic_atom": 0}]}, "structure": {"cell": {"a": 4.381, "c": 21.365}, "sites": [["Zr", "3a", 0, 0, 0], ["Zr", "3a", 0, 0, 0.4923], ["Co", "3a", 0, 0, 0.1237], ["Co", "3a", 0, 0, 0.619], ["Co", "3a", 0, 0, 0.8722], ["Sn", "3a", 0, 0, 0.2494], ["Sn", "3a", 0, 0, 0.7445]], "relaxed_in": "r²SCAN", "starting_structure": "a calculated one from the Open Quantum Materials Database"}, "ground_state": {"method": "r²SCAN", "program": "dft", "energy_above_hull_meV_per_atom": 16}, "notes_on_the_results": {"notes": ["By their coarse meshes of k-points, the list's energies can be several meV off.", "Spins are opposed in 1/3 of the Co2–Co3 pairs at 3.05 Å and in 1/3 of the Co1–Co3 pairs at 3.07 Å.", "This is the lowest state found from 16 collinear starts. The list's distances and energies, per Co, are from rougher runs with fewer k-points, on the structure relaxed from parallel spins. With the two compared states relaxed and with the full k-points, this state lies 8.7 meV per Co below the state that parallel spins led to. Some spins of a parallel start turned over by themselves, so there is no relaxed parallel state to compare with. The list leaves out further states, from +3.5 up.", "In its magnetic order, a distortion strains the crystal by up to 0.6% and shifts atoms by up to 0.03 Å, which is averaged out in the structure that is given."]}}